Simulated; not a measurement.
{"formula": "BaPdInGe2", "space_group": "I4mm", "property": "optical response and colour of a metal", "method": {"name": "r²SCAN", "program": "dft", "known_error": "In our tests on 21 metals, its reflectance near 633 nm missed the measured one by 4 percentage points in the median, but by 19 to 28 in copper, TiN and AuAl₂, and in an earlier test by 38 in VN."}, "notes": ["The spectrum is that of independent particles, without local fields or spin–orbit coupling. The free electrons' damping isn't calculated, but taken as 0.1 eV. The transitions between bands are smeared by 0.1 eV, and their lifetimes, which would smooth peaks and dips, are left out.", "A reflectance is a flat surface's at normal incidence, and the colour is that of its mirror reflection in daylight. They and ε are means over polarisations. The film is free-standing and has that mean ε, and the sunlight is AM1.5G. The sphere is far smaller than the wavelength, and a value for a range is a mean over photon energy.", "The lowest plasmon is taken as the first energy at which ε₁ rises through zero with an ε₂ under 2, or under 5 if that zero is sharp. The strongest peak of energy loss can lie far higher. Over 8 eV ε₁ often grazes zero, so the plasmon can be many eV wide, and another zero could have counted. Its energy hasn't been tested against measurement."], "structure": {"cell": {"a": 4.703, "c": 10.706}, "sites": [["Ba", "2a", 0, 0, 0], ["Pd", "2a", 0, 0, 0.3488], ["In", "2a", 0, 0, 0.6053], ["Ge", "4b", 0, 0.5, 0.2573]], "relaxed_in": "r²SCAN", "starting_structure": "a calculated one from the Open Quantum Materials Database"}, "values": {"unscreened_plasma_energy_of_free_electrons_eV": 4.31, "polarisation_of_plasmon_and_onset": "none, as they are those of the mean ε", "lowest_plasmon_eV": 11.6, "interband_onset_eV": null, "reflectance_percent": {"450 nm": 45, "550 nm": 55, "633 nm": 60, "650 nm": 61}, "permittivity_at_633_nm": {"ε1": -5.0, "ε2": 12}, "interband_ε2": {"0.5 eV": 127, "0.75 eV": 91, "1 eV": 32, "1.25 eV": 19, "1.5 eV": 12, "2 eV": 12, "3 eV": 9.9, "5 eV": 6.4}, "plasmonic_quality_−ε1/ε2_at_633_nm": 0.4, "colour_CIELAB": {"L*": 79, "a*": 2, "b*": 9, "C*": 10}, "sunlight_absorbed_by_an_opaque_piece_percent": 37, "daylight_through_a_10_nm_film_percent": 36, "width_of_hyperbolic_range_eV": 0.0, "absorption_of_a_small_sphere_in_water_um2_per_um3": {"400 to 700 nm": 23, "700 to 1350 nm": 5.2}, "mean_interband_ε2_from_800_to_2500_nm": 52}, "ground_state": {"method": "r²SCAN", "program": "dft", "energy_above_hull_meV_per_atom": 51, "magnetic_order": "none"}, "notes_on_the_results": {"notes": ["The free electrons' plasma energy is 4.31 eV (4.3 across c and 4.4 along c). The mean ε₁ first rises through zero at 0.40 eV, but with an ε₂ of 118 that is too damped to count as a plasmon. The lowest zero that is sharp, or has little loss, is the plasmon at 11.60 eV.", "Up to 8 eV, the mean ε₂ of the transitions between bands has a local peak of 133 at 0.6 eV. It is already over 1 at 0.3 eV, the lowest energy that is looked at, so no onset is given. A clear window, in which it stays under 1 just above the plasmon, is looked for only where the plasmon lies under 5 eV.", "At 633 nm, by axis, ε is −9.9 + 11i across c and 4.8 + 16i along c. Depending on the polarisation, it reflects 67% across c and 46% along c, a contrast of 21 points.", "The absorption of a small sphere of it in water has no strong, clear peak between 0.5 and 5 eV, but rises to 72 μm² per μm³ by 5 eV. The sphere's plasmon needs ε₁ near −3.5 and a small ε₂.", "From 1.26 eV to 3.82 eV, ε₁ is negative for one polarisation and positive for another, and that is the widest of several such stretches. But to count as hyperbolic it has to be larger in size than ε₂ in both, and no such range is 0.05 eV wide. Within that stretch it comes nearest at 1.64 eV, where ε is −17 + 13i across c and 8.9 + 11i along c."]}, "run_times": {"this_property": ["r²SCAN single point with independent-particle optics (5 atoms, 512 k-points, 80 bands, k·p interpolation between the k-points): 68 s on 4 vCPUs (AMD EPYC)."]}}